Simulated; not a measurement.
{"property": "capture of carriers at a defect's level", "host": "β-Si₃N₄", "formula": "Si3N4", "space_group": "P6_3/m", "defect": "O on a site of N next to a vacancy of Si", "symbol": "O_N–v_Si", "level": "(-2/-3)", "series": ["Capture at the levels of O_N–v_Si in β-Si₃N₄", "Capture at the (-2/-3) level of O_N in β-Si₃N₄, alone and with a neighbouring defect", "Capture at the (-2/-3) level of v_Si in β-Si₃N₄, alone and with a neighbouring defect"], "method": "Every value is calculated by DFT, and not measured, in our plane-wave PAW DFT code. Each is under its method's name: the screened hybrid HSE06; DD-r²SCAN, which is r²SCAN with a share of 1/ε∞ = 0.248 of unscreened exact exchange; the middle-range hybrid HISS; or plain r²SCAN, whose gap is too narrow. The cell has 168 sites, on r²SCAN's lattice, with one mean-value k-point and smooth cutoffs centred on 510 eV (HSE06 and HISS) and 540 eV (DD-r²SCAN and r²SCAN). Each charge's start came from a search of many sites, shapes and spins in r²SCAN and HSE06, on an earlier build, or from further HSE06 relaxations that bettered it. HSE06 relaxed those starts. To find two states that a downhill path joins, one charge's structure is then given the other charge and relaxed. Each method relaxed both states at those spins, and followed each along the line through the minima, with closed shells kept unpolarised. Lower electronic states were searched for at both minima's structures, and not at the other points. The points take a looser SCF tolerance than the default, which moved a test's energy by under 0.2 meV. Where the carrier leaves its orbital on the defect, the difference of the two curves is extended as a straight line. Levels have Kumagai and Oba's correction (Phys. Rev. B 89, 195205), and count from that method's own band edges. The ions beyond the cell are added, as a second vibration that a point charge displaces, to the relaxation energies, Huang–Rhys factors, light, barriers and cross-sections. Cross-sections follow Alkauskas, Yan and Van de Walle (Phys. Rev. B 90, 075202), on each method's anharmonic curves. All take HSE06's electron–phonon coupling with the bands within 26 meV of the edge, uncorrected for the cell's charge, and a point charge's Sommerfeld factor at HSE06's harmonic mean mass. That analysis is by our own code. There is no spin–orbit coupling, dispersion term, vibrational entropy or narrowing of the gap by vibrations.", "lab_check": {"result": "This kind missed most of the marks that were set before it was compared with measurements. Only its levels passed. The figures are HSE06's, mostly for Si, Ge and GaN, and no gate oxide or silicon nitride was checked.", "levels": "Passed in HSE06 and DD-r²SCAN, and missed in the other two. 55 of 57 were found, and missed by 0.13 eV on average (10% of the gap), and by up to 0.67. DD-r²SCAN's missed by 0.13, HISS's by 0.18 and r²SCAN's by 0.28. Differences within a host missed by 0.14 eV, which is 90% of their mean size, though those over 0.2 eV had the right sign in 93% of pairs. The only three in oxides (Ga₂O₃ and ZnO) were all about 0.4 eV too shallow (34 to 71% of their depth). HSE06's gaps of GaN and AlN are 8% too narrow, and the other hybrids' 5 to 16% too wide. Oxides' gaps may be further off.", "relaxation_energies": "Missed. 20 were too large by 0.17 eV on average (53% of the measured mean), as an offset and not a factor, and the other hybrids' were larger still. In GaN about 0.07 eV of that comes from how the measured ones are defined. Changes within a host were good to 28%, and those over 0.1 eV had the right sign in 96% of pairs. Ten phonon energies were 37% too low, largely as they leave out the ions beyond the cell.", "light": "Missed. All 16 energies were too low, by 0.45 eV on average (17%; DD-r²SCAN's missed by 12% and HISS's by 11%) and by up to 1.3 in ZnO, though changes over 0.2 eV within a host all had the right sign. Ten widths in GaN were within 11% on average, but their order was unreliable.", "cross_sections": "Missed badly. 30 of 44 got a value. The 16 that release under three times their relaxation energy were off by a median factor of 10, and by up to 10⁵. The other 14 were off by a median factor of about 6,000, and by up to 10¹⁰ or more, nearly all too low, as were all 7 at attractive centres.", "barriers": "Missed. The cross-sections' own had a value for only 11, which missed by 0.02 eV on average, or as much as their size. Of the 16 classical barriers on the curves, 8 were under 0.1 eV, and the rest were 0.12 to 2.3 eV. So a high barrier or a small cross-section here doesn't show that the real capture is slow."}, "known_error": "A random sample, of 69 levels of 25 defects, was repeated in HSE06 in a cell about twice as large, at one k-point. In gaps over 2 eV the levels moved by 0.3% of the gap on average, the relaxation energies by 1.5% of their mean and the barriers by 5% of theirs. In narrower gaps those were 1.3%, 7% and 27%, the last mostly in a few cases. Cross-sections typically moved under twofold, but at worst by over 10⁵ (in Ge). By the later, fuller set of those repeats, about one in nine distances between the minima, and one in seven Huang–Rhys factors, moved by 10% or more. Searching 26 crossings in all coordinates changed their barriers by about 20% of their mean, and lowered 5 by over 0.1 eV. In a small cell, VASP's HSE06 repeated 172 sums of the two relaxation energies to 0.3% of their mean in the wider gaps, and to 0.5% in the narrower. In one more it ended in another electronic state, and was 55% higher. A barrier that rests on an extended curve is rough. Searching 61 defects again, with three times the random moves, found a lower state at 7 of their 183 stable charges (4%).", "definitions": "Q is the mass-weighted distance along the straight line from the higher charge's minimum (x = 0) to the lower's (x = 1). A charge's relaxation energy is its energy at the other's structure above its own minimum. Its phonon energy is from the cell's curvature along Q about that minimum, and its Huang–Rhys factor counts the phonons in its relaxation. A barrier on the curves is the least classical energy at which the two states meet, with the carrier at its band's edge. Tunnelling or a crossing off the line can make a real activation energy far lower, and a repulsive centre's field adds to it. Marcus's is (released − λ)²/4λ, for the mean relaxation energy λ, where the two are within twofold. A capture is inverted if it releases more than the final charge's relaxation energy. Light's energies are vertical ones, between the level and that band's edge. They're given where they lie in the gap and both charges keep the carrier on the defect, and don't show that it glows. A width is at half height, for a Gaussian. It takes one vibration along the line for all those in the cell, and so is narrower than they would give wherever soft and stiff ones both take part. A cross-section is for direct capture by many phonons alone, into one final structure, and is the coefficient over √(3kT/m), with the density-of-states mass. It leaves out capture through excited or hydrogen-like states, other vibrations, Auger capture and light, so a real one can be far larger. The carrier is taken to be in its band, though many oxides trap holes by themselves. A host's atom between the sites, with an empty site beside it, has sometimes just swung aside by about 1 Å, with its bonds whole. A small v is a vacancy.", "notes_with_values_in_HSE06_unless_they_name_another_method": ["Some of these results are doubtful; see the notes after them."], "band_gap_eV": {"HSE06": 5.77, "DD-r²SCAN": 6.95, "HISS": 6.62, "r²SCAN": 4.99}, "level_above_valence_band_eV": {"HSE06": 2.42, "DD-r²SCAN": 3.06, "HISS": 2.97, "r²SCAN": 1.93}, "distance_between_the_minima_u½Å": {"HSE06": 1.39, "DD-r²SCAN": 1.35, "HISS": 1.33, "r²SCAN": 1.17}, "longest_move_of_an_atom_Å": {"HSE06": 0.16, "DD-r²SCAN": 0.15, "HISS": 0.14, "r²SCAN": 0.14}, "part_of_each_relaxation_energy_from_ions_beyond_the_cell_eV": 0.21, "states": [{"charge": -2, "net_spin_μB": 1, "structure_in_HSE06": "A 4-fold site of Si is empty, 1.96 Å from the O.", "relaxation_energy_eV": {"HSE06": 0.7, "DD-r²SCAN": 0.87, "HISS": 0.96, "r²SCAN": 0.52}, "phonon_energy_meV": {"HSE06": 51, "DD-r²SCAN": 58, "HISS": 61, "r²SCAN": 47}, "Huang_Rhys_factor": {"HSE06": 11.0, "DD-r²SCAN": 13.0, "HISS": 14.0, "r²SCAN": 8.4}}, {"charge": -3, "net_spin_μB": 0, "structure_in_HSE06": "A 4-fold site of Si is empty, 1.96 Å from the O.", "relaxation_energy_eV": {"HSE06": 0.9, "DD-r²SCAN": 1.0, "HISS": 1.04, "r²SCAN": 0.69}, "phonon_energy_meV": {"HSE06": 55, "DD-r²SCAN": 61, "HISS": 64, "r²SCAN": 55}, "Huang_Rhys_factor": {"HSE06": 14.0, "DD-r²SCAN": 15.0, "HISS": 15.0, "r²SCAN": 10.0}}], "electron_capture": {"reaction": "O_N–v_Si(-2) + e⁻ → O_N–v_Si(-3)", "centre": "repulsive", "energy_released_eV": {"HSE06": 3.35, "DD-r²SCAN": 3.89, "HISS": 3.66, "r²SCAN": 3.06}, "Marcus's_barrier_eV": {"HSE06": 2.01, "DD-r²SCAN": 2.34, "HISS": 1.76, "r²SCAN": 2.47}, "emitted_light_eV": {"HSE06": 2.44, "DD-r²SCAN": 2.89, "HISS": 2.61, "r²SCAN": 2.37}, "its_width_at_0_K_eV": {"HSE06": 0.61, "DD-r²SCAN": 0.65, "HISS": 0.66, "r²SCAN": 0.57}, "absorbed_light_that_frees_the_carrier_eV": {"HSE06": 4.05, "DD-r²SCAN": 4.76, "HISS": 4.62, "r²SCAN": 3.58}, "doubts_on_the_cross_section": "In HSE06 the capture releases over three times its relaxation energy, where one vibration gives far too little, and other routes usually take over. A point charge overstates the repulsion of so heavy or weakly screened a carrier.", "direct_multiphonon_cross_section_at_300_K_cm²": {"HSE06": "under 1e-24", "DD-r²SCAN": "under 1e-24", "HISS": "under 1e-24", "r²SCAN": "under 1e-24"}, "in_HSE06": {"coupling_eV_per_u½Å": 0.0043, "coupling_taken_at": "O_N–v_Si(-3)", "Sommerfeld_factor_at_300_K": 1.1e-05}}, "hole_capture": {"reaction": "O_N–v_Si(-3) + h⁺ → O_N–v_Si(-2)", "centre": "attractive", "energy_released_eV": {"HSE06": 2.42, "DD-r²SCAN": 3.06, "HISS": 2.97, "r²SCAN": 1.93}, "barrier_rests_on_an_extended_curve_in": "HSE06, DD-r²SCAN, HISS and r²SCAN", "barrier_on_the_curves_eV": {"HSE06": "1.6 to 2.4, by where the extension begins"}, "Marcus's_barrier_eV": {"HSE06": 0.81, "DD-r²SCAN": 1.21, "HISS": 0.97, "r²SCAN": 0.72}, "emitted_light_eV": {"HSE06": 1.72, "DD-r²SCAN": 2.19, "HISS": 2.01, "r²SCAN": 1.4}, "its_width_at_0_K_eV": {"HSE06": 0.48, "DD-r²SCAN": 0.53, "HISS": 0.59, "r²SCAN": 0.45}, "absorbed_light_that_frees_the_carrier_eV": {"HSE06": 3.33, "DD-r²SCAN": 4.06, "HISS": 4.01, "r²SCAN": 2.62}, "doubts_on_the_cross_section": "An attractive centre often captures much faster through its hydrogen-like states.", "direct_multiphonon_cross_section_at_300_K_cm²": {"DD-r²SCAN": 2.8e-22, "HISS": 3.7e-20, "r²SCAN": 2.4e-18}, "its_range_among_the_hybrids_in_decades": 2.1, "in_HSE06": {"coupling_eV_per_u½Å": 0.053, "coupling_taken_at": "O_N–v_Si(-2)", "Sommerfeld_factor_at_300_K": 62.0}}, "agreement_between_methods": {"the_level_lies": {"in the gap's lower half": "HSE06, DD-r²SCAN, HISS and r²SCAN"}, "the_lower_barrier_on_the_curves_is": {"the hole's": "DD-r²SCAN, HISS and r²SCAN"}, "the_electron's_capture_is": {"inverted": "HSE06, DD-r²SCAN, HISS and r²SCAN"}, "the_hole's_capture_is": {"inverted": "HSE06, DD-r²SCAN, HISS and r²SCAN"}, "range_of_λ_among_the_hybrids_as_percent_of_its_mean": 22}, "atoms_in_HSE06": {"orbital_that_takes_the_carrier": "By Löwdin's projections at x = 0.5 and one k-point, which can make like atoms differ, it has 59% on N3 (mostly p), 9% on N1 (mostly p) and 8% on N2 (mostly p), and 3% on the half of the atoms that is furthest from the defect.", "bonds_and_near_distances_that_change_most_Å_from_-2_to_-3": ["N2–N1 3.124 → 3.218", "N3–Si3 1.704 → 1.625", "Si4–N3 1.704 → 1.625", "N3–N1 3.065 → 3.126", "N2–N3 3.067 → 3.128", "N5–Si4 1.725 → 1.762", "Si3–N4 1.725 → 1.762", "Si3–N6 1.745 → 1.778", "Si4–N7 1.745 → 1.777"], "shortest_distances_between_a_vacancy's_neighbours_Å": ["N–O 2.96 → 2.99 (2.78 in the perfect crystal)", "N–N 3.06 → 3.13 (2.81 in the perfect crystal)", "N–N 3.07 → 3.13 (2.81 in the perfect crystal)", "N–O 3.11 → 3.10 (2.84 in the perfect crystal)", "N–O 3.11 → 3.10 (2.84 in the perfect crystal)", "N–N 3.12 → 3.22 (2.91 in the perfect crystal)"], "columns": "atom | place at x = 0, in Å from the defect's middle | move to x = 1, in Å | moments at x = 0 and 1, in μB | Bader charges likewise", "nearest_atoms": ["Si1 | -2.08 0.73 0.00 | 0.02 0.02 0.00 | 0.00 0.00 | 3.23 3.23", "Si2 | -0.90 -2.00 0.00 | 0.01 0.00 0.00 | 0.00 0.00 | 3.23 3.23", "N1 | 1.77 -0.12 1.56 | -0.03 -0.15 0.05 | 0.05 0.00 | -2.27 -2.30", "N2 | 1.77 -0.12 -1.56 | -0.03 -0.15 -0.05 | 0.05 0.00 | -2.27 -2.30", "N3 | 0.54 2.20 0.00 | 0.12 -0.03 0.00 | 0.66 0.00 | -1.72 -2.30", "Si3 | 0.70 3.04 -1.48 | -0.01 -0.03 0.08 | 0.04 0.00 | 3.19 3.17", "Si4 | 0.70 3.04 1.48 | -0.01 -0.03 -0.08 | 0.04 0.00 | 3.19 3.18", "N4 | 0.70 2.11 -2.93 | 0.01 -0.01 0.03 | 0.00 0.00 | -2.40 -2.40", "N5 | 0.70 2.11 2.93 | 0.01 0.00 -0.03 | 0.00 0.00 | -2.40 -2.40", "N6 | -0.69 4.09 -1.48 | -0.01 0.02 -0.03 | 0.04 0.00 | -2.37 -2.40", "N7 | -0.69 4.09 1.48 | -0.01 0.02 0.03 | 0.04 0.00 | -2.37 -2.40"]}, "curves_in_HSE06": {"columns": "x | Q in u½Å | the cell's energy in eV above its own minimum, of O_N–v_Si(-2) | of O_N–v_Si(-3). Brackets mark a point that the curve leaves out, as one charge's electrons are changing their state there or before it, and a dash one that wasn't obtained.", "points": ["-2.01 | -2.81 | 2.597 | 5.944", "-1.48 | -2.07 | 1.400 | 4.112", "-0.98 | -1.36 | 0.605 | 2.658", "-0.49 | -0.69 | 0.151 | 1.535", "0.00 | 0.00 | 0.000 | 0.697", "0.25 | 0.35 | 0.036 | 0.394", "0.50 | 0.70 | 0.140 | 0.176", "0.75 | 1.05 | 0.300 | 0.044", "1.00 | 1.39 | 0.498 | 0.000", "1.45 | 2.01 | 0.924 | 0.142", "1.92 | 2.67 | (1.535) | 0.601", "2.40 | 3.34 | – | 1.400", "2.90 | 4.05 | – | 2.597"]}, "host_crystal": {"primitive_cell_Å": ["0.0000 0.0000 -2.9061", "3.8027 -6.5865 0.0000", "-7.6055 0.0000 0.0000"], "supercell_matrix": [[0, 2, 1], [0, 1, -1], [-4, -1, 0]], "nearest_image_Å": 13.2, "means_over_directions_in_r²SCAN": {"optical_permittivity": 4.02, "static_permittivity": 7.75, "mean_longitudinal_optical_phonon_meV": 130}, "masses_of_one_band_and_valley_in_HSE06": {"electron": {"density_of_states": 0.71, "harmonic_mean": 0.47}, "hole": {"density_of_states": 1.0, "harmonic_mean": 0.96}}}, "notes_on_the_results": {"notes_with_values_in_HSE06_unless_they_name_another_method": ["O_N–v_Si(-2) is never the lowest charge (a negative U), by at least 0.11 eV: -1 and -3 are equal at 2.54 eV from the valence band's edge."]}, "run_times": ["HSE06 relaxation and search for lower electronic states in our DFT code, 3 runs (167 atoms): 18 to 24 s each on one H100.", "HSE06 in our DFT code: both charges' relaxations, the points of both curves, and the searches for lower electronic states (167 atoms): 146 s on one H100.", "HSE06 relaxation of the perfect supercell, and band edges in the primitive cell, in our DFT code (168 atoms): 12 s on one H200.", "HSE06 electron–phonon couplings with the band edges in our DFT code (167 atoms): 115 s on one H100.", "DD-r²SCAN in our DFT code: both charges' relaxations, the points of both curves, and the searches for lower electronic states (167 atoms): 173 s on one H100.", "DD-r²SCAN relaxation of the perfect supercell, and band edges in the primitive cell, in our DFT code (168 atoms): 16 s on one H200.", "HISS in our DFT code: both charges' relaxations, the points of both curves, and the searches for lower electronic states (167 atoms): 178 s on one H100.", "HISS relaxation of the perfect supercell, and band edges in the primitive cell, in our DFT code (168 atoms): 27 s on one H200.", "r²SCAN in our DFT code: both charges' relaxations, the points of both curves, and the searches for lower electronic states (167 atoms): 657 s on 32 vCPUs (AMD EPYC 9755).", "r²SCAN relaxation of the perfect supercell, and band edges in the primitive cell, in our DFT code (168 atoms): 9 s on 32 vCPUs (AMD EPYC)."]}